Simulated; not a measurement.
{"formula": "CsAgCdF6", "space_group": "Imma", "property": "relaxed structure and formation energy", "method": {"name": "r²SCAN", "program": "dft", "known_error": "On oxides and halides in our tests, it missed measured formation enthalpies by 0.07 eV per atom and volumes by 1% on average. Its competing phases and elements may have used any of our builds. Put on one zero, their energies agreed within 0.13 meV per atom in nine of ten, but about one magnetic run in fifty ended in another state."}, "notes": ["A learned potential took the relaxation's first steps, and DFT finished it. No distortion of lower symmetry was looked for, except any that an order of spins or orbitals brings, so the crystal may be unstable against one.", "The hull is built from a list of measured and predicted phases of these elements, in the same method. Most of those were relaxed by a learned potential and then loosely by DFT, which in a few left the potential's cell as it was.", "In our tests the cohesive energies of 22 transition metals missed by 0.4 eV per atom on average, and a compound carries its elements' errors in proportion.", "A label such as F1 counts that element's sites, in the structure's order.", "The formation energy is relative to bcc Cs, fcc Ag, hcp Cd and F₂ molecules.", "Our list of phases has no other structure of this formula, so none was compared.", "In our tests on oxides and fluorides of Cu or Ag that is beyond divalent, the gap in r²SCAN was typically 45 to 65% narrower than HSE06's, which may itself be too wide."], "values": {"formation_energy_eV_per_atom": -2.048, "energy_above_hull_meV_per_atom": 72, "cohesive_energy_eV_per_atom": 3.15, "band_gap_eV": 1.0, "gap_is_direct": false, "least_direct_gap_eV": 1.14, "density_g_per_cm3": 4.89, "volume_Å3_per_atom": 17.62, "magnetic_order": "none", "dimensions_of_bonding": 3, "is_polar": false, "nearest_neighbours_Å": {"Ag–F": 1.94, "Cd–F": 2.18, "Cs–F": 2.9}, "neighbours": {"Cs": "9 F (1 at 2.90, 4 at 2.95 and 4 at 3.31 Å)", "Ag": "6 F (4 at 1.94 and 2 at 2.45 Å)", "Cd": "8 F (2 at 2.18, 2 at 2.26 and 4 at 2.65 Å)", "F1": "2 Cd at 2.26 Å and 2 Ag at 2.45 Å", "F2": "2 Cd at 2.18 Å (109° apart) and 1 Cs at 2.90 Å", "F3": "1 Ag at 1.94 Å, 1 Cd at 2.65 Å and 2 Cs at 2.95 and 3.31 Å"}, "shortest_distances_of_other_pairs_Å": {"Cd–Cd": 3.56, "Ag–Cd": 3.81}, "lowest_mixture_of_other_formulas": [{"formula": "CsAgF4", "space_group": "P2_1/c", "share_of_atoms": 0.667, "formation_energy_eV_per_atom": -1.933, "structure_is_by_analogy": true}, {"formula": "CdF2", "space_group": "Fm-3m", "share_of_atoms": 0.333, "formation_energy_eV_per_atom": -2.495, "structure_is_from": "the Materials Project"}], "energy_above_that_mixture_meV_per_atom": 72}, "structure": {"cell": {"a": 7.119, "b": 8.535, "c": 10.438}, "sites": [["Cs", "4e", 0, 0.25, 0.6497], ["Ag", "4a", 0, 0, 0], ["Cd", "4c", 0.25, 0.25, 0.25], ["F", "4e", 0, 0.25, 0.1161], ["F", "4e", 0, 0.25, 0.3714], ["F", "16j", 0.1911, 0.0202, 0.869]], "relaxed_in": "r²SCAN", "before_relaxation": {"source": "a calculated one from the Alexandria database", "space_group": "Imma", "cell": {"a": 7.202, "b": 8.75, "c": 10.71}, "sites": [["Cs", "4e", 0, 0.25, 0.6451], ["Ag", "4a", 0, 0, 0], ["Cd", "4c", 0.25, 0.25, 0.25], ["F", "4e", 0, 0.25, 0.1176], ["F", "4e", 0, 0.25, 0.3709], ["F", "16j", 0.1924, 0.0252, 0.8701]]}}, "notes_on_the_results": {"notes": ["Through its 6 F, Ag shares edges with 4 Cd, and corners with 2 Ag (Ag–F–Ag 121°). Through its 8 F, Cd shares edges with 4 Ag and 2 Cd. That count leaves out Cs.", "No lower state came from starting with parallel or opposed spins.", "The band gap is indirect, from Γ to the zone-boundary point k = (0, 0, 1). The least direct gap lies at Γ. Here k is in the reciprocal axes of the conventional cell."]}, "run_times": {"relaxation_and_ground_state": ["The learned potential PET-MAD, first guess at the structure, which DFT may not use (18 atoms): 18 s on 4 vCPUs (AMD EPYC).", "r²SCAN single point, 4 runs (18 atoms): from 12 s (45 k-points, light settings) to 34 s (45 k-points, spin-polarised, light settings) on 4 vCPUs (Intel Xeon), summing to 91 s.", "r²SCAN single point (18 atoms, 192 k-points): 10 s on 16 vCPUs (Intel Xeon).", "r²SCAN relaxation (18 atoms, 4×4×4 k-mesh, 6 steps): 20 s on 16 vCPUs (Intel Xeon).", "r²SCAN single point with band energies (18 atoms, 75 k-points, bands at 72 k-points): 13 s on 16 vCPUs (Intel Xeon).", "r²SCAN single point with band energies (18 atoms, 75 k-points, bands at 8 k-points): 21 s on 4 vCPUs (Intel Xeon).", "Together these used 20 vCPU-minutes."]}}